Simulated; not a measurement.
{"formula": "CaAgAu", "space_group": "Imm2", "property": "optical response and colour of a metal", "method": {"name": "r²SCAN", "program": "dft", "known_error": "In our tests on 21 metals, its reflectance near 633 nm missed the measured one by 4 percentage points in the median, but by 19 to 28 in copper, TiN and AuAl₂, and in an earlier test by 38 in VN."}, "notes": ["The spectrum is that of independent particles, without local fields or spin–orbit coupling. The free electrons' damping isn't calculated, but taken as 0.1 eV. The transitions between bands are smeared by 0.1 eV, and their lifetimes, which would smooth peaks and dips, are left out.", "A reflectance is a flat surface's at normal incidence, and the colour is that of its mirror reflection in daylight. They and ε are means over polarisations. The film is free-standing and has that mean ε, and the sunlight is AM1.5G. The sphere is far smaller than the wavelength, and a value for a range is a mean over photon energy.", "r²SCAN puts the filled d bands of Ag and Au too high, so any transitions from them begin too low, in a true metal by some tenths of an eV.", "The lowest plasmon is taken as the first energy at which ε₁ rises through zero with an ε₂ under 2, or under 5 if that zero is sharp. The strongest peak of energy loss can lie far higher. Over 8 eV ε₁ often grazes zero, so the plasmon can be many eV wide, and another zero could have counted. Its energy hasn't been tested against measurement."], "caution": "The crystal's structure or ground state is in some doubt; see the notes after the results.", "values": {"unscreened_plasma_energy_of_free_electrons_eV": 5.07, "least_unscreened_plasma_energy_over_polarisations_eV": 4.46, "polarisation_of_plasmon_and_onset": "along a", "lowest_plasmon_eV": 8.42, "interband_onset_eV": null, "reflectance_percent": {"450 nm": 64, "550 nm": 70, "633 nm": 65, "650 nm": 62}, "permittivity_at_633_nm": {"ε1": -11, "ε2": 19}, "interband_ε2": {"0.5 eV": 68, "0.75 eV": 26, "1 eV": 12, "1.25 eV": 12, "1.5 eV": 15, "2 eV": 16, "3 eV": 4.7, "5 eV": 4.6}, "plasmonic_quality_−ε1/ε2_at_633_nm": 0.59, "colour_CIELAB": {"L*": 87, "a*": -5, "b*": 5, "C*": 7}, "sunlight_absorbed_by_an_opaque_piece_percent": 34, "daylight_through_a_10_nm_film_percent": 34, "width_of_hyperbolic_range_eV": 0.0, "absorption_of_a_small_sphere_in_water_um2_per_um3": {"400 to 700 nm": 32, "700 to 1350 nm": 8.3}, "mean_interband_ε2_from_800_to_2500_nm": 22}, "structure": {"cell": {"a": 4.663, "b": 7.153, "c": 8.127}, "sites": [["Ca", "2a", 0, 0, 0], ["Ca", "2b", 0, 0.5, 0.0857], ["Ag", "4d", 0, 0.2008, 0.3779], ["Au", "4d", 0, 0.2904, 0.7036]], "relaxed_in": "r²SCAN", "starting_structure": "a calculated one from the Open Quantum Materials Database"}, "ground_state": {"method": "r²SCAN", "program": "dft", "energy_above_hull_meV_per_atom": 31, "magnetic_order": "none"}, "notes_on_the_results": {"notes": ["The free electrons' plasma energy is 5.07 eV (5.7 along a, 4.5 along b and 5.0 along c). The plasmon is given for light polarised along a, where the crystal conducts best. That polarisation's ε₁ first rises through zero at 3.44 eV, but with an ε₂ of 3.5 that is too damped to count as a plasmon. With such a loss a zero counts only if its width is under a fifth of its energy, and this one's width is 1.64 eV. The lowest zero that is sharp, or has little loss, is the plasmon at 8.42 eV.", "Up to 8 eV, the mean ε₂ of the transitions between bands has local peaks of 21 at 1.8 eV and 5.7 at 4.4 eV. For light polarised along a, the ε₂ of the transitions between bands is already over 1 at 0.3 eV, the lowest energy that is looked at, so no onset is given. A clear window, in which it stays under 1 just above the plasmon, is looked for only where the plasmon lies under 5 eV.", "At 633 nm, by axis, ε is −18 + 19i along a, 5.4 + 16i along b and −21 + 22i along c. Depending on the polarisation, it reflects 74% along a, 46% along b and 76% along c, a contrast of 30 points.", "Between 0.5 and 5 eV, a small sphere of it in water absorbs with its most prominent peak at 3.12 eV, where its cross-section for each volume is 80 μm² per μm³ and ε is −3.0 + 3.0i for the polarisation that absorbs most. The sphere's plasmon needs ε₁ near −3.5 and a small ε₂.", "From 3.44 eV to 5.62 eV, ε₁ is negative for one polarisation and positive for another, and that is the widest of several such stretches. But to count as hyperbolic it has to be larger in size than ε₂ in both, and no such range is 0.05 eV wide. Within that stretch it comes nearest at 3.87 eV, where ε is 1.6 + 4.5i along a, −1.6 + 4.4i along b and 1.2 + 4.2i along c.", "The remaining notes are on the crystal's structure and ground state.", "The crystal lies 31 meV per atom above another structure of this formula, one built by analogy with a form of CaAuCd, in space group Pnma."]}, "run_times": {"this_property": ["r²SCAN single point with independent-particle optics (6 atoms, 500 k-points, 250-point k-mesh for the optics, 99 bands, k·p interpolation between the k-points): 2.5 min on 4 vCPUs (Intel Xeon)."]}}